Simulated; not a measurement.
{"formula": "Na2CaP2S6·8H2O", "space_group": "C2/c", "property": "point defect", "of": {"defect": "O vacancy", "site": ["O", "8f", 0.1831, 0.1727, 0.8232]}, "method": {"name": "r²SCAN+rVV10 supercell at one k-point, searched from several starting structures in PBEsol, corrected for its size, and set against HSE06's band edges", "program": "VASP 6.6.1, with our DFT code for the band edges and the permittivity, and pydefect 0.10.1 for the correction", "known_error": "Seven anion vacancies' levels were 0.6 eV from measured ones on average; formation energies were 0.5 eV off for Schottky and Frenkel pairs, nearly all in halides, and a like calculation of neutral oxygen vacancies was 0.8 eV off."}, "notes": ["Charges from +2 to −2 were calculated, in a supercell of 70 atoms whose images lie 8.6 Å apart. There, at one mean-value k-point, away from Γ, VASP relaxed 18 defect structures with PBEsol, and then, with r²SCAN+rVV10, the best at each charge that the defect held. A relaxation stops, often at its first step in the second functional, once it is predicted to gain under 4 meV more in the first or 8 meV in the second, and that gain is counted. One that runs out of steps may have up to 50 meV left. The size correction (after Kumagai and Oba) uses a static permittivity of 5.4 to 5.9 by axis. Of three sites it is on the one that is lowest at a charge of 0, by 0.03 and 0.10 eV in PBEsol. Its other charges were started only there, and on another site its levels may differ. Of the four sites that O has, only three were calculated.", "The remaining notes are on the crystal's structure and ground state.", "The gap in r²SCAN+rVV10 is typically 20 to 30% too narrow, by our tests."], "caution": "Some of these results are doubtful; see the notes after them.", "structure": {"cell": {"a": 14.459, "b": 9.22, "c": 14.057, "beta": 115.59}, "sites": [["Na", "4c", 0.25, 0.25, 0], ["Na", "4e", 0, 0.1712, 0.25], ["Ca", "4e", 0, 0.7468, 0.25], ["H", "8f", 0.0384, 0.3098, 0.9726], ["H", "8f", 0.0535, 0.0218, 0.9197], ["H", "8f", 0.065, 0.0359, 0.6279], ["H", "8f", 0.0838, 0.4404, 0.9403], ["H", "8f", 0.145, 0.5026, 0.7994], ["H", "8f", 0.1375, 0.4378, 0.6971], ["H", "8f", 0.199, 0.0685, 0.8273], ["H", "8f", 0.2173, 0.215, 0.7826], ["P", "8f", 0.1999, 0.2368, 0.5426], ["O", "8f", 0.0074, 0.0422, 0.6469], ["O", "8f", 0.0818, 0.3335, 0.937], ["O", "8f", 0.0952, 0.4597, 0.7338], ["O", "8f", 0.1831, 0.1727, 0.8232], ["S", "8f", 0.0642, 0.326, 0.4471], ["S", "8f", 0.1885, 0.0209, 0.5653], ["S", "8f", 0.2222, 0.1633, 0.316]], "relaxed_in": "r²SCAN+rVV10", "starting_structure": "a measured one from the Crystallography Open Database"}, "values": {"host_band_gap_eV": 4.47, "stable_charges": [2, 0], "further_charges_may_be_stable": true, "transition_levels": [{"charges": "+2/0", "above_valence_band_eV": 0.82, "below_conduction_band_eV": 3.65}], "formation_energy_with_fermi_level_at_valence_band_top_eV": {"+2": -1.21, "+1": 0.27, "0": 0.43}, "formation_energy_with_fermi_level_in_mid_gap_eV": 0.43, "growth_for_these_energies": {"chemical_potentials_from_elements_at_0_K_eV": {"O": -3.29}, "in_equilibrium_with": ["the phases into which the crystal would decompose, in its place", "solid H₂S from the Materials Project", "solid Na₂HPO₄ from the Materials Project", "solid Na₄P₂S₆ from the Materials Project"]}, "opposite_growth": {"chemical_potentials_from_elements_at_0_K_eV": {"O": -3.27}, "in_equilibrium_with": ["the phases into which the crystal would decompose, in its place", "solid Na₂HPO₄ from the Materials Project", "solid Na₂HPO₄·H₂O from the Materials Project"], "adds_to_formation_energy_eV": 0.02}}, "ground_state": {"method": "r²SCAN+rVV10", "program": "our DFT code", "energy_above_hull_meV_per_atom": 12, "magnetic_order": "none"}, "notes_on_the_results": {"notes": ["Aligned by the mean electrostatic potential, HSE06's valence-band top lies 0.42 eV below r²SCAN+rVV10's, and its conduction-band bottom 0.34 eV above r²SCAN+rVV10's, whose gap is 3.71 eV with the supercell's settings. Unless it is said below, a deep level stays put while those edges move, so its depth changes by that edge's shift.", "The level (+2/0) takes more than one electron at once (negative U), and there the charge +1 lies 0.66 eV higher.", "At a charge of 0, its 2 nearest H (at first 0.98 Å away) move by 0.5 to 0.7 Å inwards, and two H have formed a bond of 0.75 Å. At a charge of +2, one H atom nearby moves 1.3 Å away from the site, and then has 1 S at 1.34 Å, while one other H atom moves 1.0 Å away from the site, and 4 atoms have between them formed 2 H–S bonds of 1.34 Å. At a charge of −2, its 2 nearest H (at first 0.98 Å away) move by 0.2 to 0.6 Å inwards, and two H have formed a bond of 0.75 Å.", "By these energies the crystal can't form from H₂ and O₂ at 1000 K and 1 bar (−0.71 eV for H and −1.10 eV for O), so, of the growths that its competing phases allow, the one that needs the least of those gases is taken, whether or not it is the best. These energies put the crystal 12 meV per atom above its competing phases of other formulas, which is within the functional's error, so it is taken as level with them, which narrows the chemical potentials' range or fixes them.", "The following capture's numbers are only for information, and aren't settled, since the energy of one of its two charges isn't. At a charge of −2 the defect can capture a hole from the valence-band top, which frees 3.50 eV. The atoms then move, by 4.3 amu^½ Å in mass-weighted distance, and give 0.94 eV to phonons, so the emission peaks at 2.56 eV. Of that relaxation, 0.11 eV is the correction for the cell's size, mostly for the ions' polarisation beyond it. The motion and its forces are only those within the cell. By the forces that set off that motion, the phonons' mean energy is 65 meV, and so the Huang–Rhys factor is 14. That makes the band 0.58 eV wide at half its height in the cold, and 0.63 eV at 300 K. The two states' parabolas cross 1.7 eV up, which is the classical barrier to capture without light. Any error in HSE06's gap passes into these energies. This capture is at the level (−1/−2), 3.50 eV above the valence-band top and 0.97 eV below the conduction-band bottom. That isn't among the levels above, since the state at a charge of −1 misses being stable by 0.13 eV where it comes nearest. In that state, with one unpaired electron and 91% of the atoms' spin on two P and two S, its 2 nearest H (at first 0.98 Å away) move by 0.3 to 0.7 Å inwards, and two H have formed a bond of 0.75 Å.", "At a charge of −2, but for the move of the conduction-band bottom to HSE06's, electrons are bound hardly more deeply than in the perfect crystal, if at all, and may lie on the host. So that charge isn't counted. Whether a charge more negative than 0 is stable isn't known, since that turns on an energy that this method can't give.", "These numbers aren't settled, and are only for information. With the Fermi level at the valence-band top, the formation energy came out at 4.20 eV at a charge of −1 and 7.70 eV at −2. Counted from the valence-band top, the runs put the level (0/−2) at 3.63 eV.", "With the Fermi level less than 0.61 eV above the valence-band top its energy is below zero, so it would form until it had pushed the Fermi level back.", "Only the nearest neighbours are listed, so longer bonds may be left out. HSE06 often makes so wide a gap too narrow, by a few tenths of an eV or, in the widest, by over 2 eV, so levels may lie further from one edge or both than is given, and one just inside the true gap may be missed. The edges' error also passes into the formation energies of charged states, and of those with a shallow or localised carrier."]}, "run_times": {"this_property": ["Our DFT code, r²SCAN single point, 2 runs (70 atoms): 6 s (15 k-points) and 23 s (63 k-points) on 16 vCPUs (AMD EPYC).", "Our DFT code, r²SCAN single point with band energies, 4 runs (70 atoms): from 25 s (15 k-points, bands at 30 k-points) to 36 s (15 k-points, bands at 59 k-points) on 16 vCPUs, summing to 1.9 min.", "Our DFT code, HSE06 single point with band energies (70 atoms, 9 k-points, bands at 4 k-points): 3.7 min on 32 vCPUs (Intel Xeon).", "Our DFT code, r²SCAN DFPT Γ-point phonons, permittivity and Born charges with their ground state (70 atoms, 15 k-points, further k-points of its own for the field's response): 3.0 min on 16 vCPUs (Intel Xeon).", "pydefect, finite-size charge corrections, 21 runs: 2 to 4 s each on 4 vCPUs, summing to 55 s.", "Its runs, timed or not, include those on the perfect crystal, and any on an element, but not those behind its hull of competing phases."]}}